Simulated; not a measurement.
{"formula": "NaCu3F7", "space_group": "C2/c", "property": "altermagnetism and spin splitting", "method": {"name": "r²SCAN+U (U = 3 eV on Cu)", "program": "dft", "known_error": "Its classing of a given order agreed with a second analysis for all 137 antiferromagnets in our tests, and r²SCAN overstated the largest splitting by 40% in the one metal that we set against photoemission (Yang et al., arXiv:2405.12575)."}, "notes": ["A mean splitting is over a k-mesh with points where symmetry allows no splitting, which in our tests made it typically 5% too low, and can hide most of a small one.", "The remaining notes are on the crystal's structure and ground state.", "In our tests on five chlorides and bromides, the gap in r²SCAN with a U was up to 1.5 eV too narrow. We have tested no fluoride, whose gap may be several eV too narrow.", "r²SCAN+U can choose the wrong magnetic order, or give one to a crystal that really has none."], "structure": {"cell": {"a": 12.084, "b": 7.282, "c": 6.899, "beta": 120.87}, "sites": [["Na", "4a", 0, 0, 0], ["Cu", "4b", 0, 0.5, 0], ["Cu", "4c", 0.25, 0.25, 0], ["Cu", "4d", 0.25, 0.25, 0.5], ["F", "4e", 0, 0.3907, 0.25], ["F", "8f", 0.0952, 0.292, 0.0003], ["F", "8f", 0.156, 0.0332, 0.3956], ["F", "8f", 0.1699, 0.2997, 0.6788]], "relaxed_in": "r²SCAN+U (U = 3 eV on Cu)", "starting_structure": "a measured one from the Crystallography Open Database"}, "values": {"is_altermagnet": true, "largest_spin_moment_within_a_sphere_μB": 0.8, "wave_type": "d", "mean_splitting_in_the_top_1_eV_of_filled_states_eV": 0.036, "mean_splitting_in_the_bottom_1_eV_of_empty_states_eV": 0.013, "largest_splitting_in_those_filled_states_eV": 0.248, "is_clearly_below_other_sorts_of_order": true, "best_other_order_less_best_altermagnet_meV_per_magnetic_atom": 2.4}, "ground_state": {"method": "r²SCAN+U", "program": "dft", "energy_above_hull_meV_per_atom": 4, "magnetic_order": "antiferromagnetic"}, "notes_on_the_results": {"notes": ["In the calculated order, spins are opposed in all of the Cu1–Cu1 pairs at 3.45 Å and in all of the Cu2–Cu3 pairs at 3.45 Å. An element's sites are numbered as they come in the structure. The real crystal's pattern can be another.", "It is an altermagnet, of d-wave type. No translation or inversion takes one spin's atoms to the other's, but a twofold rotation does. So the two spins' bands are split, with a sign that changes across two surfaces through Γ. Of the orders that were searched, the best that isn't an altermagnet lies 2.4 meV per Cu higher. An order that alternates from cell to cell is no altermagnet. For each of the 5 distinct ways to double the cell, the one that is most like this order was also run, with no atom moved from this order's own relaxed structure. The lowest of those, which alternates across the (110) planes, lies 3 meV per Cu higher. The energy that is given for the best other order counts the lowest of the doubled cells too.", "The splittings leave out spin–orbit coupling, and are between each band and the same band of the other spin at its k-point. The largest splitting found in the top 1 eV of the filled states is 0.25 eV, between −1.12 and −0.87 eV from the valence top, at the zone-boundary point k = (0.5, 0.5, −0.5). Bands are paired in order of energy, which understates a splitting where they cross. Here k is in the reciprocal axes of the conventional cell."]}, "run_times": {"this_property": ["r²SCAN+U single point, 6 runs (spin-polarised): from 31 s (22 atoms, 96 k-points) to 84 s (44 atoms, 48 k-points) on 16 vCPUs (AMD EPYC), summing to 5.9 min."]}}